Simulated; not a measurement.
{"formula": "Zr4C2BiSb", "space_group": "P-6m2", "property": "orbital make-up of the electronic states", "method": {"name": "r²SCAN, with Löwdin's projections of the states", "program": "our DFT code", "known_error": "In our tests on 61 crystals, our DFT code and VASP agreed within 0.05 eV on a centre and 1 point on a share nine times in ten, but another choice of orbitals often changes a share by 10 to 60% of itself, and typically moves a centre by 0.1 eV, or by 0.3 for an early metal's d and 0.7 for a metal's p."}, "notes": ["Our DFT code projects the states on free atoms' orbitals, made orthogonal by Löwdin's method, and our own script averages over energy, so counts and shares are approximate.", "A shell's centre is the mean energy of the middle 80% of its filled states, over all its element's atoms, and its marks are the means around their 10% and 90% points. Its count includes its share of the bonds, so a formally empty shell has one too.", "Energies are from the Fermi level, and states are counted down to −17 eV. A shell may have gaps between its marks, so its centre is a mean and needn't be a level. Weight in a distant band can pull a mark far out, and the centre too.", "Densities of states are of both spins, and are converged to about 5%, except beside narrow peaks and in dips. Those at the Fermi level are averaged over about 0.1 eV, so beside a steep edge they take in its tail.", "The rest of the states lies in shells that aren't named, such as most elements' outer s, or in no orbital, as between the atoms. Most metals' empty p shells aren't projected on, so their neighbours' counts and shares take in part of that weight.", "These states are calculated without spin–orbit coupling, which would split Bi 6p and Sb 5p."], "values": {"filled_shells": {"Zr 4d": {"electrons_per_atom": 3.0, "centre_eV": null, "lower_mark_eV": null, "upper_mark_eV": -0.5}, "C 2p": {"electrons_per_atom": 3.3, "centre_eV": -3.37, "lower_mark_eV": -4.7, "upper_mark_eV": -2.6}, "Bi 6s": {"electrons_per_atom": 1.7, "centre_eV": -11.61, "lower_mark_eV": -13.1, "upper_mark_eV": -7.9}, "Bi 6p": {"electrons_per_atom": 3.5, "centre_eV": -3.43, "lower_mark_eV": -6.0, "upper_mark_eV": -1.0}, "Sb 5s": {"electrons_per_atom": 1.6, "centre_eV": -9.84, "lower_mark_eV": -11.4, "upper_mark_eV": -6.4}, "Sb 5p": {"electrons_per_atom": 3.6, "centre_eV": -3.24, "lower_mark_eV": -5.8, "upper_mark_eV": -0.7}}, "states_at_the_fermi_level_per_eV_per_atom": 0.47, "mean_states_per_eV_per_atom_in_ranges_from_the_fermi_level": {"−1.5 to 0 eV": 0.37, "−0.3 to 0 eV": 0.51, "0 to 0.3 eV": 0.43, "0 to 1.5 eV": 0.47}, "shares_at_the_fermi_level_percent": {"Zr 4d": 62, "Sb 5p": 17, "Bi 6p": 12, "C 2p": 4, "Bi 6s": 1, "the rest": 4}, "states_at_the_fermi_level_per_eV_per_atom_of_its_element": {"Zr 4d": 0.59, "C 2p": 0.078, "Bi 6s": 0.023, "Bi 6p": 0.46, "Sb 5s": 0.015, "Sb 5p": 0.64}}, "structure": {"cell": {"a": 3.469, "c": 14.148}, "sites": [["Zr", "2g", 0, 0, 0.3412], ["Zr", "2h", "1/3", "2/3", 0.1705], ["C", "2i", "2/3", "1/3", 0.2546], ["Bi", "1a", 0, 0, 0], ["Sb", "1d", "1/3", "2/3", 0.5]], "relaxed_in": "r²SCAN", "starting_structure": "a calculated one from the Open Quantum Materials Database"}, "ground_state": {"method": "r²SCAN", "program": "our DFT code", "energy_above_hull_meV_per_atom": 26, "magnetic_order": "none"}, "notes_on_the_results": {"notes": ["Part of Zr 4d lies far down, among the s bands, which pull its lower mark down to −7.9 eV, and can pull its centre too, which comes out at −2.81 eV, so neither is given as a value.", "Within 1.5 eV of the Fermi level the density of states, per eV and atom and averaged over about 0.1 eV, is highest (0.60) at the upper end of that range. Within 1.5 eV of the Fermi level it is lowest (0.24) at −1.20 eV."]}, "run_times": {"this_property": ["Our DFT code, r²SCAN single point with density of states (8 atoms, 432 k-points, 2,420-point k-mesh for the density of states): 58 s on 4 vCPUs (AMD EPYC)."]}}